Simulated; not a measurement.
{"formula": "Tl2LaPuS4", "space_group": "P2/m", "property": "electric field gradients and quadrupole couplings", "method": {"name": "r²SCAN+rVV10", "program": "dft", "known_error": "In our tests on 74 crystals, none a known magnet or with a U, 83 quadrupole couplings lay typically 10% from the measured ones, but small ones can be far off, and in four salts with nearly degenerate d orbitals Fe's Mössbauer splittings were mostly 1.6 to 3 times too large."}, "notes": ["The gradients are for atoms at rest. Vzz is the tensor's principal value of largest size. A coupling is the size of eQVzz/h, for the isotope's tabulated quadrupole moment Q (Stone, IAEA, INDC(NDS)-0833, 2021). A site's number counts its element's sites in the structure's order.", "Spin–orbit coupling is left out, which can move the gradients at and beside Tl and Pu. In our tests it moved some heavy elements' by next to nothing, and Bi's in Bi₂Se₃ by over half.", "We haven't compared a gradient at Tl1 and Tl2 with measurement, so the known error doesn't cover it.", "The gradients are those of the magnetic state, whose order, uneven filling of the orbitals or slight distortion can give a site a gradient or an asymmetry that the structure's symmetry forbids. Where it makes a site's atoms differ, the largest is given. An NQR line leaves out the hyperfine field of that order, which would split it.", "The remaining notes are on the crystal's structure and ground state.", "A partly filled 5f shell has several states in r²SCAN, and a calculation can end in one that is up to 0.1 eV per atom above the lowest, with another gap and another ranking of the magnetic orders.", "r²SCAN puts the filled 5f levels of plutonium too high and the empty ones too low, so the real gap may be much wider than r²SCAN's.", "With spin–orbit coupling a gap in r²SCAN+rVV10 is usually too narrow, so it needn't be nearer the real one than the gap without.", "r²SCAN+rVV10 can choose the wrong magnetic order, or give one to a crystal that really has none."], "caution": "The crystal's structure or ground state is in some doubt; see the notes after the results.", "structure": {"cell": {"a": 7.222, "b": 4.198, "c": 7.753, "beta": 108.28}, "sites": [["Tl", "1a", 0, 0, 0], ["Tl", "1e", 0.5, 0.5, 0], ["La", "1f", 0, 0.5, 0.5], ["Pu", "1g", 0.5, 0, 0.5], ["S", "2m", 0.2433, 0, 0.7069], ["S", "2n", 0.2732, 0.5, 0.2967]], "relaxed_in": "r²SCAN+rVV10", "starting_structure": "a calculated one from the Alexandria database"}, "values": {"sites": {"Tl1": {"Vzz_1e21_V_per_m2": -5.53, "asymmetry": 0.08}, "Tl2": {"Vzz_1e21_V_per_m2": -5.67, "asymmetry": 0.0}, "La": {"Vzz_1e21_V_per_m2": 6.23, "asymmetry": 0.21, "Vzz_axis": "at 61° to its shortest bond (to S)", "isotope": "139La", "quadrupole_coupling_size_MHz": 31.0, "highest_NQR_line_MHz": 6.62}, "Pu": {"Vzz_1e21_V_per_m2": null}, "S1": {"Vzz_1e21_V_per_m2": 1.76, "asymmetry": 0.45, "isotope": "33S", "quadrupole_coupling_size_MHz": 2.95, "highest_NQR_line_MHz": 1.52}, "S2": {"Vzz_1e21_V_per_m2": 1.61, "asymmetry": 0.23, "isotope": "33S", "quadrupole_coupling_size_MHz": 2.7, "highest_NQR_line_MHz": 1.36}}}, "ground_state": {"method": "r²SCAN+rVV10", "program": "dft", "energy_above_hull_meV_per_atom": 9, "magnetic_order": "antiferromagnetic"}, "notes_on_the_results": {"notes": ["In 10²¹ V/m², Vzz comes out as +16.8 (asymmetry 0.04) at Pu. That isn't given as a value, since the f shell may be partly filled, and this calculation can't be relied on for which of its orbitals are filled.", "The remaining notes are on the crystal's structure and ground state.", "The ground state's moments on plutonium are the spins alone, without the orbital moments that spin–orbit coupling brings. The real moments on plutonium, and their order, may be quite different, or they may vanish."]}, "run_times": {"this_property": ["r²SCAN+rVV10 single point with electric field gradients (16 atoms, 105 k-points, spin-polarised): 2.1 min on 16 vCPUs (Intel Xeon)."]}}